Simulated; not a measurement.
{"formula": "PdCrSbO6", "space_group": "P4_2nm", "property": "altermagnetism and spin splitting", "method": {"name": "r²SCAN+U (U = 1 eV on Cr)", "program": "dft", "known_error": "Its classing of a given order agreed with a second analysis for all 137 antiferromagnets in our tests, so it is as sure as the calculated order and structure."}, "notes": ["The values leave out spin–orbit coupling.", "The remaining notes are on the crystal's structure and ground state.", "In our tests on oxides, the gap in r²SCAN with a U missed measured ones by 0.5 eV on average, and was about as often too wide as too narrow.", "r²SCAN+U can choose the wrong magnetic order, or give one to a crystal that really has none."], "structure": {"cell": {"a": 4.572, "c": 9.241}, "sites": [["Pd", "2a", 0, 0, 0], ["Cr", "2a", 0, 0, 0.333], ["Sb", "2a", 0, 0, 0.6658], ["O", "4c", 0.1925, 0.1925, 0.1689], ["O", "4c", 0.1924, 0.1924, 0.4993], ["O", "4c", 0.1946, 0.1946, 0.8315]], "relaxed_in": "r²SCAN+U (U = 1 eV on Cr)", "starting_structure": "a calculated one from the Alexandria database"}, "values": {"is_altermagnet": false, "largest_spin_moment_within_a_sphere_μB": 2.38, "best_other_order_less_best_altermagnet_meV_per_magnetic_atom": -3.9}, "ground_state": {"method": "r²SCAN+U", "program": "dft", "energy_above_hull_meV_per_atom": 7, "magnetic_order": "antiferromagnetic"}, "notes_on_the_results": {"notes": ["In the calculated order, spins are opposed in all of the Cr–Cr pairs at 4.57 Å and in half at 5.64 Å. The real crystal's pattern can be another.", "It isn't an altermagnet, since a translation takes one spin's atoms to the other's, which makes the two spins' bands the same at every k-point. Of the orders that were searched, the best altermagnet lies 3.9 meV per Cr higher. That compares the best order of each sort on the structure and k-points of the search's rougher runs, and so leaves out what each gains by relaxing."]}}